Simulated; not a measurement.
{"formula": "K5AgO2Cl2", "space_group": "Cmmm", "property": "refractive index and optical absorption", "method": {"name": "r²SCAN+rVV10 by independent particles, moved to HSE06's gap, without excitons, local fields, phonons or spin–orbit coupling", "program": "dft", "known_error": "In our tests on 54 crystals with direct gaps over 1.2 eV, it missed the refractive index measured below the gap by 3% on average, while Abbe numbers were about a quarter too high, and absorption near the edge was often only half the measured."}, "notes": ["The onsets share the error of HSE06's gap. In our tests on 80 compounds of Cu or Ag, HSE06 missed the measured gap by 0.35 eV on average, and was usually too narrow.", "The remaining notes are on the crystal's structure and ground state.", "r²SCAN+rVV10 puts Cu's and Ag's filled d levels too high, so such a compound's gap is typically 0.8 to 1.5 eV too narrow, and can close."], "values": {"refractive_index_at_long_wavelengths": 1.67, "electronic_permittivity": 2.8, "refractive_index_at_589_nm": 1.71, "refractive_index_at_589_nm_by_polarisation": {"along a": 1.76, "along b": 1.68, "along c": 1.68}, "birefringence_at_long_wavelengths": 0.067, "birefringence_at_589_nm": 0.077, "abbe_number": 27, "onset_of_direct_absorption_at_1_per_μm_eV": 4.12, "onset_above_band_gap_eV": 0.81, "onset_of_direct_absorption_at_10_per_μm_eV": 4.89, "direct_absorption_at_589_nm_per_μm": 0, "efficiency_of_an_ideal_solar_cell_0.5_μm_thick_by_direct_absorption_percent": 0.1}, "structure": {"cell": {"a": 9.004, "b": 10.494, "c": 5.209}, "sites": [["K", "2a", 0, 0, 0], ["K", "4e", 0.25, 0.25, 0], ["K", "4h", 0.28, 0, 0.5], ["Ag", "2b", 0.5, 0, 0], ["O", "4g", 0.2763, 0, 0], ["Cl", "4j", 0, 0.2011, 0.5]], "relaxed_in": "r²SCAN+rVV10", "starting_structure": "a calculated one, made by putting other elements into a structure from the Materials Project or the Crystallography Open Database and relaxing it with the learned potential PET-OMat"}, "ground_state": {"method": "r²SCAN+rVV10", "program": "dft", "energy_above_hull_meV_per_atom": 5, "magnetic_order": "none"}, "notes_on_the_results": {"notes": ["Every transition is moved up by 0.97 eV, which makes the least direct gap 3.42 eV, as in HSE06. The band gap in HSE06 is 3.31 eV, and without phonons nothing is absorbed between the two.", "The transition across r²SCAN+rVV10's least direct gap, at Γ, is forbidden or nearly so: its Kane energy 2|p|²/m is under 0.01 eV. The first transition at that point whose mean Kane energy is 1 eV or more lies 1.13 eV higher.", "Direct absorption that is under 1 per μm, but can still matter in a thick piece, begins at the least direct gap of 3.42 eV.", "Some polarisation reaches 1 per μm at 4.07 eV, and at 4.17 eV all of them do, a spread of 0.10 eV. By axis, it is first reached at 4.17 eV along a, 4.11 eV along b and 4.07 eV along c.", "Up to 10 eV, the mean ε₂, smoothed by 0.1 eV, has peaks of 2.3 at 5.8 eV, 2.7 at 7.0 eV and 2.2 at 9.3 eV."]}, "run_times": {"this_property": ["HSE06 single point with band energies (10 atoms, 54 k-points, bands at 4 k-points): 11 s on 16 vCPUs (AMD EPYC).", "r²SCAN+rVV10 single point with independent-particle optics (10 atoms, 64 k-points, 91 bands, k·p interpolation between the k-points): 37 s on 4 vCPUs (AMD EPYC).", "r²SCAN+rVV10 single point with independent-particle optics (10 atoms, 64 k-points, 1 k-point for the optics, 18 empty bands): 18 s on 4 vCPUs (AMD EPYC).", "Together these used 6.6 vCPU-minutes."]}}